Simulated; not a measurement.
{"formula": "CaAlTaO5", "space_group": "C2/c", "property": "point defect", "of": {"defect": "O vacancy", "site": ["O", "8f", 0.1913, 0.4419, 0.9127]}, "method": {"name": "r²SCAN supercell at one k-point, searched from several starting structures in PBEsol, corrected for its size, and set against HSE06's band edges", "program": "VASP 6.6.1, with our DFT code for the band edges and the permittivity, and pydefect 0.10.1 for the correction", "known_error": "Seven anion vacancies' levels were 0.6 eV from measured ones on average; formation energies were 0.5 eV off for Schottky and Frenkel pairs, nearly all in halides, and a like calculation of neutral oxygen vacancies was 0.8 eV off."}, "notes": ["The remaining notes are on the crystal's structure and ground state.", "In a wide-gap oxide of Ti, V, Nb, Ta, Mo or W, the gap in r²SCAN is typically 0 to 15% below the measured edge of absorption, by our tests."], "caution": "Some of these results are doubtful; see the notes after them.", "structure": {"cell": {"a": 6.719, "b": 8.939, "c": 7.368, "beta": 114.4}, "sites": [["Ca", "4e", 0, 0.3325, 0.25], ["Al", "4e", 0, 0.6835, 0.25], ["Ta", "4a", 0, 0, 0], ["O", "4e", 0, 0.0744, 0.25], ["O", "8f", 0.1037, 0.2038, 0.6128], ["O", "8f", 0.1913, 0.4419, 0.9127]], "relaxed_in": "r²SCAN", "starting_structure": "a calculated one from the Materials Project"}, "values": {"host_band_gap_eV": 5.54, "stable_charges": [2, 0, -1], "transition_levels": [{"charges": "+2/0", "above_valence_band_eV": 4.13, "below_conduction_band_eV": 1.41}, {"charges": "0/-1", "above_valence_band_eV": 5.09, "below_conduction_band_eV": 0.46}], "formation_energy_with_fermi_level_at_valence_band_top_eV": {"+2": -6.22, "+1": -1.73, "0": 2.05, "-1": 7.13}, "formation_energy_with_fermi_level_in_mid_gap_eV": -0.68, "growth_for_these_energies": {"favours_the_defect": "most", "chemical_potentials_from_elements_at_0_K_eV": {"O": -4.51}, "in_equilibrium_with": ["the phases into which the crystal would decompose, in its place", "elemental Ta", "solid Al₂O₃ from the Materials Project", "solid CaTa₂O₆ from the Materials Project", "solid Ca₂AlTaO₆ from OQMD"]}, "opposite_growth": {"chemical_potentials_from_elements_at_0_K_eV": {"O": -1.1}, "in_equilibrium_with": ["the phases into which the crystal would decompose, in its place", "O₂ gas at 1000 K and 1 bar"], "adds_to_formation_energy_eV": 3.41}, "unpaired_electrons": {"+2": 0, "0": 0, "-1": 1}, "capture_of_a_carrier": {"charge_before": 0, "captures": "hole", "zero_phonon_line_eV": 3.78, "relaxation_energy_eV": 1.34, "mean_phonon_energy_meV": 64, "huang_rhys_factor": 21.0, "classical_barrier_to_nonradiative_capture_eV": 1.1, "emission_peak_if_radiative_eV": 2.43, "emission_width_at_300_K_eV": 0.75}}, "ground_state": {"method": "r²SCAN", "program": "our DFT code", "energy_above_hull_meV_per_atom": 7, "magnetic_order": "none"}, "notes_on_the_results": {"notes": ["Charges from +2 to −2 were calculated, in a supercell of 80 atoms whose images lie 10.3 Å apart. There, at one mean-value k-point, away from Γ, VASP relaxed 15 defect structures with PBEsol, and then, with r²SCAN, the best at each charge that the defect held. A relaxation stops, often at its first step in the second functional, once it is predicted to gain under 4 meV more in the first or 8 meV in the second, and that gain is counted. One that runs out of steps may have up to 50 meV left. The size correction (after Kumagai and Oba) uses a static permittivity of 12 to 55 by axis. Of three sites it is on the one that is lowest at a charge of +2, by 0.05 and 0.29 eV in PBEsol. Its other charges were started only there, and on another site its levels may differ.", "Aligned by the mean electrostatic potential, HSE06's valence-band top lies 0.76 eV below r²SCAN's, and its conduction-band bottom 0.31 eV above r²SCAN's, whose gap is 4.47 eV with the supercell's settings. These values leave out spin–orbit coupling, which narrows the ground state's gap by 0.05 eV. Unless it is said below, a deep level stays put while those edges move, so its depth changes by that edge's shift.", "The level (+2/0) takes more than one electron at once (negative U), and there the charge +1 lies 0.36 eV higher.", "At a charge of +2, its nearest Al (at first 1.75 Å away) moves about 0.9 Å outwards, and its nearest Ta (at first 1.97 Å away) moves about 0.4 Å outwards. At a charge of 0, its nearest Al (at first 1.75 Å away) moves about 0.25 Å inwards, and its nearest Ta (at first 1.97 Å away) moves by under 0.05 Å on average. At a charge of −1, with one unpaired electron and 59% of the atoms' spin on one Ta, its nearest Al (at first 1.75 Å away) moves about 0.25 Å inwards, and its nearest Ta (at first 1.97 Å away) moves about 0.1 Å inwards.", "These energies put the crystal 7 meV per atom above its competing phases of other formulas, which is within the functional's error, so it is taken as level with them, which narrows the chemical potentials' range or fixes them.", "At a charge of 0 the defect can capture a hole from the valence-band top, which frees 3.78 eV. The atoms then move, by 3.2 amu^½ Å in mass-weighted distance, and give 1.34 eV to phonons, so the emission peaks at 2.43 eV. Of that relaxation, 0.43 eV is the correction for the cell's size, mostly for the ions' polarisation beyond it. The motion and its forces are only those within the cell. By the forces that set off that motion, the phonons' mean energy is 64 meV, and so the Huang–Rhys factor is 21. That makes the band 0.69 eV wide at half its height in the cold, and 0.75 eV at 300 K. The two states' parabolas cross 1.1 eV up, which is the classical barrier to capture without light. Any error in HSE06's gap passes into these energies. This capture is at the level (+1/0), 3.78 eV above the valence-band top and 1.77 eV below the conduction-band bottom. That isn't among the levels above, since the state at a charge of +1 misses being stable by 0.36 eV where it comes nearest. In that state, with one unpaired electron and 39% of the atoms' spin on one Al and one Ta, its nearest Al (at first 1.75 Å away) moves about 0.05 Å inwards, and its nearest Ta (at first 1.97 Å away) moves about 0.15 Å outwards. Stiff modes rule the phonons' mean energy, so the Huang–Rhys factor is a lower bound. The hole is taken from its band's edge, though by this method it first traps itself in this crystal, by 1.01 eV, which would lower the zero-phonon line by as much. In our tests in GaN, this method's emission peaks were 0.15 to 0.9 eV too low.", "These numbers aren't settled, and are only for information. With the Fermi level at the valence-band top, the formation energy came out at 13.40 eV at a charge of −2.", "O₂ is taken as no richer than at 1000 K and 1 bar, and all else is at 0 K. With the Fermi level less than 3.11 eV above the valence-band top its energy is below zero, so it would form until it had pushed the Fermi level back.", "By this method, the last electron at a charge of −1 is bound hardly more deeply, if at all, than one that traps itself in the perfect crystal, which gains 0.36 eV with its self-interaction avoided. So it may belong or pass to the host, and that charge may not be stable. In such a compound of Ta, HSE06's gap may be too wide as well as too narrow, and the levels' depths err with it. The edges' error also passes into the formation energies of charged states, and of those with a shallow or localised carrier."]}, "run_times": {"this_property": ["Our DFT code, r²SCAN single point (16 atoms, 48 k-points): 11 s on 4 vCPUs (Intel Xeon Platinum 8488C).", "Our DFT code, HSE06 single point with band energies (16 atoms, 30 k-points, bands at 2 k-points): 37 s on 16 vCPUs (AMD EPYC).", "Our DFT code, r²SCAN single point with band energies (16 atoms, 96 k-points, bands at 4 k-points): 16 s on 4 vCPUs (AMD EPYC).", "Our DFT code, r²SCAN DFPT Γ-point phonons, permittivity and Born charges with their ground state (16 atoms, 48 k-points, further k-points of its own for the field's response): 32 s on 16 vCPUs (AMD EPYC).", "pydefect, finite-size charge corrections, 18 runs: 2 to 3 s each on 4 vCPUs (AMD EPYC), summing to 42 s.", "Its runs, timed or not, include those on the perfect crystal, and any on an element, but not those behind its hull of competing phases."]}}